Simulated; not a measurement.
{"formula": "Ba3CaP2N6", "space_group": "P-3m1", "property": "electric field gradients and quadrupole couplings", "method": {"name": "r²SCAN", "program": "dft", "known_error": "In our tests on 74 crystals, 83 quadrupole couplings of various elements lay typically 10% from the measured ones, and within 25% four times in five, though small ones can be far off."}, "notes": ["The gradients are for atoms at rest. Vzz is the tensor's principal value of largest size. A coupling is the size of eQVzz/h, for the isotope's tabulated quadrupole moment Q (Stone, IAEA, INDC(NDS)-0833, 2021). A site's number counts its element's sites in the structure's order."], "values": {"sites": {"Ba1": {"Vzz_1e21_V_per_m2": -21.9, "asymmetry": 0.0, "isotope": "137Ba", "quadrupole_coupling_size_MHz": 125, "highest_NQR_line_MHz": 62.4}, "Ba2": {"Vzz_1e21_V_per_m2": 26.6, "asymmetry": 0.0, "isotope": "137Ba", "quadrupole_coupling_size_MHz": 152, "highest_NQR_line_MHz": 75.8}, "Ca": {"Vzz_1e21_V_per_m2": -1.25, "asymmetry": 0.0, "isotope": "43Ca", "quadrupole_coupling_size_MHz": 1.24, "highest_NQR_line_MHz": 0.265}, "P": {"Vzz_1e21_V_per_m2": 9.52, "asymmetry": 0.0}, "N": {"Vzz_1e21_V_per_m2": -3.97, "asymmetry": 0.47, "Vzz_axis": "at right angles to c", "isotope": "14N", "quadrupole_coupling_size_MHz": 1.96, "highest_NQR_line_MHz": 1.7}}}, "structure": {"cell": {"a": 6.016, "c": 7.091}, "sites": [["Ba", "1a", 0, 0, 0], ["Ba", "2d", "1/3", "2/3", 0.2985], ["Ca", "1b", 0, 0, 0.5], ["P", "2d", "1/3", "2/3", 0.7315], ["N", "6i", 0.182, 0.818, 0.7205]], "relaxed_in": "r²SCAN", "starting_structure": "a calculated one from the Alexandria database"}, "ground_state": {"method": "r²SCAN", "program": "dft", "energy_above_hull_meV_per_atom": 61, "magnetic_order": "none"}, "notes_on_the_results": {"notes": ["By Löwdin's projections, N's p orbital along the axis of Vzz holds 1.57 electrons, and the two across it 1.39 each on average. These counts move charge from anions to cations, so they compare only between sites with like neighbours, and to about 0.03 electron. In our tests an imbalance of under 0.2 electron followed the gradient poorly.", "The remaining notes are on the crystal's structure and ground state.", "At its size, the gap in r²SCAN is typically 20 to 40% too narrow, by our tests, and can be under half the real one."]}, "run_times": {"this_property": ["r²SCAN single point with electric field gradients (12 atoms, 180 k-points): 8 s on 4 vCPUs (AMD EPYC).", "r²SCAN single point (12 atoms, 180 k-points): 10 s on 4 vCPUs (AMD EPYC).", "Together these used 72 vCPU-seconds."]}}